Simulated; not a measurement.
{"material": "amorphous In₉₅Zn₅ oxide", "nominal_atomic_percent": {"In": 38.38, "O": 59.6, "Zn": 2.02}, "how_its_cells_were_made": "The learned potential PET-MAD-S 1.6 cooled 6 melts of about 99 atoms (starting temperature 3300 to 3600 K) at 74 to 650 K/ps, with its pressure corrected to DFT's, to 45% of their starting temperature, and then to 300 K in a few ps. VASP, in r²SCAN+rVV10 without spin, then relaxed each glass's atoms and volume at 0 K. Springs kept the hot anions from pairing. So fast a quench leaves more disorder than a real glass has, and the composition may really crystallise or unmix.", "cell": "Number 6 of 6. One cell's values scatter about the glass's.", "atoms_in_the_cell": {"In": 38, "O": 59, "Zn": 2}, "structure": {"method": "A learned potential's quench, last relaxed in r²SCAN+rVV10 by our DFT code.", "cubic_cell_side_angstrom": 10.916, "positions_angstrom": {"In": [[8.27, 1.57, 8.03], [2.5, 2.73, 4.83], [5.38, 8.59, 10.79], [0.35, 2.37, 7.47], [2.78, 4.64, 7.38], [3.0, 7.06, 2.57], [9.83, 3.53, 2.03], [1.22, 1.23, 2.21], [6.13, 5.61, 1.63], [4.03, 3.23, 1.62], [5.59, 2.11, 6.15], [2.44, 7.55, 5.71], [0.11, 3.98, 10.03], [9.6, 8.06, 6.01], [0.28, 6.92, 8.93], [8.27, 4.8, 6.99], [2.56, 10.54, 5.25], [10.35, 0.76, 10.49], [5.87, 7.61, 7.6], [7.02, 2.92, 3.17], [7.89, 6.33, 4.12], [2.86, 1.48, 9.37], [2.08, 9.47, 0.56], [10.27, 0.95, 4.85], [7.59, 10.42, 5.17], [5.51, 10.82, 8.45], [8.14, 5.79, 10.07], [10.73, 9.13, 3.12], [8.66, 9.04, 9.6], [0.44, 5.48, 4.65], [3.35, 6.01, 10.26], [5.58, 3.32, 9.31], [4.93, 5.29, 4.78], [10.51, 6.57, 1.27], [4.72, 0.05, 2.8], [7.08, 0.91, 0.64], [2.99, 8.96, 8.42], [7.68, 9.1, 2.09]], "O": [[1.26, 5.77, 10.47], [2.69, 5.91, 4.27], [7.36, 6.33, 8.2], [6.68, 1.38, 9.61], [9.59, 7.39, 10.46], [3.63, 8.07, 0.9], [9.86, 5.18, 8.52], [2.97, 0.11, 1.7], [9.47, 5.9, 5.57], [6.64, 9.08, 9.1], [1.75, 9.37, 6.76], [1.73, 3.33, 8.7], [6.86, 0.38, 6.93], [5.27, 4.11, 3.08], [6.92, 7.35, 0.66], [4.38, 7.54, 9.24], [8.35, 2.1, 1.73], [9.69, 10.24, 6.05], [0.36, 2.44, 0.62], [0.42, 7.7, 4.81], [0.32, 10.52, 1.09], [1.04, 0.63, 8.86], [3.79, 10.42, 9.76], [3.92, 5.43, 1.26], [1.24, 4.07, 5.97], [8.95, 10.29, 3.47], [10.77, 2.36, 3.5], [3.96, 2.71, 10.58], [9.59, 4.85, 0.39], [4.44, 1.73, 7.93], [4.59, 6.94, 6.05], [10.02, 8.33, 7.97], [0.11, 5.15, 2.7], [6.95, 3.24, 7.63], [9.5, 2.29, 6.4], [5.81, 6.82, 3.4], [9.37, 10.81, 8.81], [3.34, 8.76, 4.16], [2.46, 2.83, 2.82], [5.6, 1.76, 1.95], [9.81, 2.46, 9.21], [5.96, 10.07, 1.19], [1.11, 7.92, 1.92], [4.02, 1.01, 4.71], [7.01, 1.63, 4.71], [6.92, 4.89, 5.36], [1.94, 6.58, 7.53], [7.97, 4.78, 2.66], [4.27, 4.88, 8.75], [6.16, 9.76, 3.78], [7.52, 8.15, 5.6], [1.41, 8.61, 9.69], [4.08, 3.68, 5.88], [6.57, 4.54, 10.75], [0.96, 10.69, 3.86], [8.54, 10.26, 0.43], [9.11, 7.62, 2.72], [4.64, 9.39, 7.09], [1.4, 1.32, 5.96]], "Zn": [[5.27, 8.31, 4.68], [0.07, 10.13, 7.73]]}}, "density": {"method": "The volume that VASP's r²SCAN+rVV10 gave after the learned potential's quench.", "known_error": "It was 4% from the measured density (root mean square) in 45 oxide glasses and dense films.", "g_per_cm3": 6.94}, "thermal_conductivity": {"method": "Calculated by the harmonic theory of Allen and Feldman, in r²SCAN+rVV10 without spin, by our plane-wave PAW DFT code. That relaxed the cell's atoms again at its volume, to 0.003 eV/Å, and found its force constants by perturbation theory, at 500 eV and Γ. They were interpolated to 4×4×4 wavevectors, with the long-ranged forces of the Born charges. A mode's diffusivity sums its couplings to the others by the heat flux, and we gave that sum's delta function a Gaussian's standard deviation of 1 meV, which is four spacings of the lower half of the modes. The modes have Bose–Einstein statistics, and the structure is frozen at every temperature. Anharmonicity, the long free paths of sound waves, any electrons' heat and a film's interfaces are left out.", "known_error": "It usually reads low, and it failed its check on films. For about 55 bulk oxide glasses at room temperature, it gave a median 0.8 of the measured value, and 0.65 to 1.1 for eight in ten. About a quarter of those were measured as diffusivities, which we multiplied by our own heat capacities. For 19 oxide and nitride films the median was 0.8 too, but that range was 0.5 to 1.6, and it predicted the changes between one laboratory's films no better than assuming none. In–Zn and In–Ga–Zn oxides read 0.45 to 0.75, and no oxide of Hf or Zr could be checked. Other temperatures are nearly unchecked, and the cold values can be much lower still, as Si₃N₄'s was at 100 K.", "cautions": ["Some of these results are doubtful; see the notes after them."], "at_300_k_w_per_m_k": 0.822, "along_x_y_and_z_at_300_k_w_per_m_k": [0.805, 0.817, 0.843], "by_temperature_w_per_m_k": {"100 K": 0.47, "150 K": 0.614, "200 K": 0.712, "250 K": 0.777, "300 K": 0.822, "400 K": 0.874, "500 K": 0.902, "600 K": 0.918}, "notes_on_the_results": {"cautions": ["In this cell, the Bragg reflections are near or over our limit for a glass, so there may be some crystalline order."]}}, "dielectric_response": {"method": "Perturbation theory in r²SCAN+rVV10 by our DFT code, on a shifted 2×2×2 mesh, with the ions' part from the harmonic modes at Γ. One soft mode can dominate that part in a cell.", "known_error": "These weren't themselves checked against measurements. In 356 oxide cells both constants were a median 2% above those of a method in VASP, whose static constant erred by about 25% against measured oxides. That one was 1.6 to 1.8 times too high for five of nine films with much La or Zr, and only 0.4 to 0.6 of the four highest measured constants, those of Nb₂O₅, SrTa₂O₆, LaLuO₃ and a bismuth borate.", "electronic_dielectric_constant": 4.58, "static_dielectric_constant": 17.8, "mean_born_charges_e": {"In": 3.26, "O": -2.18, "Zn": 2.27}}, "notes_on_the_results": {"remarks": ["4 of the 6 melts showed Bragg peaks at first, and ended amorphous only when cooled again, faster."]}, "run_times": ["r²SCAN+rVV10 relaxation, perturbation theory with a field and Allen–Feldman sums in our DFT code (99 atoms): 763 s on 16 vCPUs (AMD EPYC)."]}